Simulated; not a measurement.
{"material": "amorphous Hf₈₀Ta₁₅La₅ oxide", "nominal_atomic_percent": {"Hf": 26.23, "La": 1.64, "O": 67.21, "Ta": 4.92}, "how_its_cells_were_made": "The learned potential PET-MAD-S 1.6 cooled 6 melts of about 99 atoms (starting temperature 3900 to 4500 K) at 86 to 99 K/ps, with its pressure corrected to DFT's, to 45% of their starting temperature, and then to 300 K in a few ps. VASP, in r²SCAN+rVV10 without spin, then relaxed each glass's atoms and volume at 0 K. Springs kept the hot anions from pairing. So fast a quench leaves more disorder than a real glass has, and the composition may really crystallise or unmix.", "cells": 6, "density": {"method": "The volume that VASP's r²SCAN+rVV10 gave after the learned potential's quench.", "known_error": "It was 4% from the measured density (root mean square) in 45 oxide glasses and dense films.", "g_per_cm3": 9.09}, "thermal_conductivity": {"method": "Calculated by the harmonic theory of Allen and Feldman, in r²SCAN+rVV10 without spin, by our plane-wave PAW DFT code. That relaxed each cell's atoms again at its volume, to 0.003 eV/Å, and found its force constants by perturbation theory, at 500 eV and Γ. They were interpolated to 4×4×4 wavevectors, with the long-ranged forces of the Born charges. A mode's diffusivity sums its couplings to the others by the heat flux, and we gave that sum's delta function a Gaussian's standard deviation of 1.1 to 1.2 meV, which is four spacings of the lower half of the modes. The modes have Bose–Einstein statistics, and the structure is frozen at every temperature. Anharmonicity, the long free paths of sound waves, any electrons' heat and a film's interfaces are left out.", "known_error": "It usually reads low, and it failed its check on films. For about 55 bulk oxide glasses at room temperature, it gave a median 0.8 of the measured value, and 0.65 to 1.1 for eight in ten. About a quarter of those were measured as diffusivities, which we multiplied by our own heat capacities. For 19 oxide and nitride films the median was 0.8 too, but that range was 0.5 to 1.6, and it predicted the changes between one laboratory's films no better than assuming none. In–Zn and In–Ga–Zn oxides read 0.45 to 0.75, and no oxide of Hf or Zr could be checked. Other temperatures are nearly unchecked, and the cold values can be much lower still, as Si₃N₄'s was at 100 K.", "numerical_tests": "In tests on three to fourteen oxide cells each, other k-points, a higher cutoff or HSE06 moved the value at 300 K by under 2%. Twice the atoms moved Al₂O₃'s by 2%, and SiO₂'s by −1 ± 8%. VASP's force constants, with our own sum, agreed within 3% in two cells.", "cautions": ["Some of these results are doubtful; see the notes after them."], "at_300_k_w_per_m_k": 0.817, "its_standard_error_over_the_cells": 0.02, "by_cell_at_300_k_w_per_m_k": {"1": 0.821, "2": 0.851, "3": 0.753, "4": 0.836, "5": 0.774, "6": 0.867}, "thermal_diffusivity_at_300_k_mm2_per_s": 0.328, "by_temperature_w_per_m_k": {"100 K": 0.404, "150 K": 0.554, "200 K": 0.669, "250 K": 0.755, "300 K": 0.817, "400 K": 0.895, "500 K": 0.939, "600 K": 0.966}, "notes_on_the_results": {"cautions": ["In cells 4 and 6, some interpolated modes away from Γ are imaginary, and are left out."]}}, "minimum_thermal_conductivity": {"method": "Cahill and Pohl's formula, for comparison, with the speeds of sound from Voigt's averages of VASP's r²SCAN+rVV10 elastic constants. For those a learned potential proposed how the ions follow a strain.", "known_error": "For about 75 oxides and nitrides, the value at 300 K was a median 1.0 times the measured one, and 0.7 to 1.6 for eight in ten. Such cells' Young's moduli average about a fifth under the measured ones, so the speeds are probably a tenth low.", "longitudinal_and_transverse_speeds_km_per_s": [4.49, 2.29], "at_300_k_w_per_m_k": 0.85, "at_high_temperature_w_per_m_k": 0.93}, "thermodynamics": {"method": "Our harmonic sums over the same r²SCAN+rVV10 modes of our DFT code, at constant volume.", "known_error": "They weren't checked against measurements. They leave out anharmonicity, expansion, the glass transition and the configurational entropy.", "heat_capacity_j_per_g_k": {"100 K": 0.118, "150 K": 0.173, "200 K": 0.217, "250 K": 0.25, "300 K": 0.274, "400 K": 0.305, "500 K": 0.323, "600 K": 0.334}, "vibrational_entropy_at_300_k_j_per_k_and_mole_of_atoms": 20.5, "zero_point_energy_mev_per_atom": 67.8}, "vibrations": {"method": "Our sums over the same harmonic r²SCAN+rVV10 modes and Allen–Feldman diffusivities of our DFT code, with the cells pooled. A participation ratio is 1 where all atoms share a mode's energy equally.", "known_error": "They weren't checked against measurements. In four cells of various glasses, VASP's wavenumbers agreed within about 5 cm⁻¹ (root mean square). So small a cell describes the lowest band poorly, and overstates a localised mode's participation ratio.", "columns": ["per cent of the modes", "their mean diffusivity in mm²/s", "per cent of the conductivity at 300 K", "their mean participation ratio at Γ", "per cent of the infrared intensity at Γ, by the Born charges of every cell"], "by_wavenumber_per_cm": {"0 to 50": [2.2, 0.752, 6.5, 0.18, 0.2], "50 to 100": [8.4, 0.457, 15.3, 0.24, 0.7], "100 to 150": [10.2, 0.379, 15.1, 0.27, 1.4], "150 to 200": [9.4, 0.312, 11.2, 0.32, 3.3], "200 to 250": [8.1, 0.235, 7.0, 0.34, 5.3], "250 to 300": [6.8, 0.248, 5.9, 0.35, 11.3], "300 to 350": [6.6, 0.305, 6.6, 0.33, 13.8], "350 to 400": [6.5, 0.304, 6.1, 0.32, 13.3], "400 to 450": [6.7, 0.299, 5.8, 0.32, 11.6], "450 to 500": [6.6, 0.294, 5.1, 0.31, 10.4], "500 to 550": [6.1, 0.3, 4.5, 0.28, 8.3], "550 to 600": [5.7, 0.288, 3.7, 0.27, 6.8], "600 to 650": [4.7, 0.285, 2.7, 0.26, 4.9], "650 to 700": [3.2, 0.314, 1.8, 0.29, 2.6], "700 to 750": [3.4, 0.289, 1.6, 0.25, 2.1], "750 to 800": [2.6, 0.21, 0.8, 0.2, 1.4], "800 to 850": [1.7, 0.115, 0.2, 0.12, 1.0], "850 to 900": [0.9, 0.067, 0.1, 0.06, 0.9], "900 to 950": [0.4, 0.047, 0.0, 0.03, 0.6]}}, "dielectric_response": {"method": "Perturbation theory in r²SCAN+rVV10 by our DFT code, on a shifted 2×2×2 mesh, with the ions' part from the harmonic modes at Γ. One soft mode can dominate that part in a cell, so these are medians over every cell.", "known_error": "These weren't themselves checked against measurements. In 356 oxide cells both constants were a median 2% above those of a method in VASP, whose static constant erred by about 25% against measured oxides. That one was 1.6 to 1.8 times too high for five of nine films with much La or Zr, and only 0.4 to 0.6 of the four highest measured constants, those of Nb₂O₅, SrTa₂O₆, LaLuO₃ and a bismuth borate.", "electronic_dielectric_constant": 4.41, "static_dielectric_constant": 20.1, "mean_born_charges_e": {"Hf": 5.02, "La": 4.4, "O": -2.5, "Ta": 5.89}}, "run_times": ["r²SCAN+rVV10 relaxation, perturbation theory with a field and Allen–Feldman sums in our DFT code, 6 runs (97 to 104 atoms): 758 to 906 s each on 16 vCPUs (AMD EPYC)."]}